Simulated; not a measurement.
{"formula": "CsGeCl3", "space_group": "R3m", "property": "an insulator's quasiparticle gap, as photoemission measures it", "method": {"name": "G₀W₀, starting from the crystal as relaxed in r²SCAN+rVV10", "program": "dft", "settings": {"start": "r²SCAN"}, "as_run": ["G₀W₀ from r²SCAN, by the DFT code, on the structure that r²SCAN+rVV10 relaxed in the DFT code, with the screening's full dependence on frequency and without spin–orbit coupling or phonons."], "by_quantity": ["band gap, least direct gap: G₀W₀ from r²SCAN"], "in_general": "One step of many-body perturbation theory corrects a starting functional's band edges for screened exchange and correlation. Excitons, phonons and spin–orbit coupling, which usually lower absorption edges, are left out. Started from r²SCAN it averaged 0.1 eV above 24 simple solids' measured gaps, and started from HSE06 0.3, scattering by 0.2. From r²SCAN, shallow filled d levels left gaps too narrow, by 1.4 eV in CuCl and 0.5 in ZnO, probably partly because our basis is incomplete. The DFT code calculates the quasiparticle levels. Our own scripts extrapolate them in plane waves and k-points, interpolate the corrections onto the crystal's denser bands, and for heavy atoms may estimate spin–orbit coupling from its effect in r²SCAN."}, "notes": ["G₀W₀ from r²SCAN, by the DFT code, on the structure that r²SCAN+rVV10 relaxed in the DFT code, with the screening's full dependence on frequency and without spin–orbit coupling or phonons."], "values": {"band_gap_by_G₀W₀_from_r²SCAN_in_eV": 3.38, "least_direct_gap_by_G₀W₀_from_r²SCAN_in_eV": 3.38, "excess_of_the_least_direct_gap_over_the_band_gap_by_G₀W₀_from_r²SCAN_in_eV": 0}, "structure": {"cell": {"a": 7.573, "c": 9.294}, "sites": [["Cs", "3a", 0, 0, 0], ["Ge", "3a", 0, 0, 0.4859], ["Cl", "9b", 0.1534, 0.8466, 0.3485]], "relaxed_in": "r²SCAN+rVV10", "starting_structure": "a calculated one from the Materials Project"}, "notes_on_the_results": {"notes": ["Band gap by G₀W₀: 3.38 eV, direct, at the zone-boundary point k = (0, 0, 1.5). Here k is in the reciprocal axes of the conventional cell.", "In r²SCAN without rVV10, G₀W₀'s two edge states lie 2.02 eV apart. With bare exact exchange in place of r²SCAN's exchange and correlation they would lie 7.1 eV apart, so screening takes back 3.8 eV. The quasiparticles' weights Z are 0.78 at the top and 0.79 at the bottom.", "Convergence: 80 k-points, with the screening and the empty bands cut off at 100 eV, give an unconverged 3.14 eV. Extrapolating the mesh, from 32 and 80 points, changes that by +0.03 eV. Extrapolating the basis, by runs with harder PAW files and cutoffs of up to 400 eV on a coarser mesh, and by a remainder that is fitted to higher cutoffs in small cells, changes it by +0.22 eV. The numerical error is about ±0.10 eV, mostly from carrying the basis's effect from the coarser mesh to the edge states.", "Spin–orbit coupling narrows r²SCAN's gap by 0.09 eV, and with its effect on each edge G₀W₀ would give about 3.30 eV."], "on_the_method": {"caveats": ["The numerical error is about ±0.10 eV, mostly from carrying the basis's effect from the coarser mesh to the edge states."], "uncertainty_of_the_calculation": {"band gap": "0.1 eV"}}}, "run_times": {"this_calculation": ["G₀W₀@r²SCAN quasiparticle energies with their ground state, 6 runs (5 atoms): from 4 s (2 k-points, 371 bands, 100 eV screening cutoff) to 31 s (2 k-points, 1,487 bands, 260 eV screening cutoff) on 4 vCPUs (AMD EPYC), summing to 92 s.", "G₀W₀@r²SCAN quasiparticle energies with their ground state (5 atoms, 2 k-points, 2,817 bands, 400 eV screening cutoff): 44 s on 16 vCPUs (Intel Xeon).", "r²SCAN+rVV10 single point with band energies, 2 runs (5 atoms, 54 k-points): 3 s (bands at 2 k-points) and 4 s (bands at 10 k-points) on 4 vCPUs (AMD EPYC).", "r²SCAN single point, 2 runs (5 atoms): 6 s (54 k-points) and 9 s (256 k-points) on 4 vCPUs (AMD EPYC).", "r²SCAN single point with band energies, 3 runs (5 atoms, 54 k-points): from 3 s (bands at 2 k-points) to 9 s (bands at 69 k-points) on 4 vCPUs (AMD EPYC), summing to 19 s.", "r²SCAN+SOC single point with band energies (5 atoms, 54 k-points, with a search for the band edges over many further k-points): 11 s on 16 vCPUs (Intel Xeon).", "Together these used 24 vCPU-minutes."]}}